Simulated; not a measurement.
{"formula": "GaAs", "space_group": "P6_3mc", "property": "point defect", "of": {"defect": "V on Ga's site"}, "method": {"name": "HSE06 supercell at one k-point, with the atoms held where r²SCAN left them after a search in PBEsol, and corrected for its size", "program": "VASP 6.6.1, with our DFT code for the band gap and the permittivities, and pydefect 0.10.1 for the correction", "known_error": "Twelve levels of V to Ni in five semiconductors, none an oxide or halide, lay 0.2 eV too near the valence band on average and up to 0.75."}, "notes": ["Charges from +2 to −4 were calculated, in a supercell of 48 atoms whose images lie 10.4 Å apart. There, at one mean-value k-point, away from Γ, VASP relaxed 39 defect structures with PBEsol, and then, with r²SCAN, the best at each charge that the defect held. A relaxation stops, often at its first step in the second functional, once it is predicted to gain under 4 meV more in the first or 8 meV in the second, and that gain is counted. One that runs out of steps may have up to 50 meV left. The size correction (after Kumagai and Oba) uses a static permittivity of 12.7 to 13.4 by axis.", "VASP then ran HSE06 on four of the defect's structures and on the perfect cell, with the atoms held. Those are the states that were stable in r²SCAN or might become so, with any other spin that lay lowest in PBEsol but that neither of the two could hold, and the hybrid hasn't tested any other charge. The valence-band top is the perfect cell's highest level, moved by r²SCAN's step from its k-point to the true top, and the gap of 1.3 eV is HSE06's by our DFT code.", "Where V has a partly filled d or f shell, its levels are less sure, since its structures and spins come from semilocal functionals, and a hybrid too can misplace such a shell.", "Only the nearest neighbours are listed, so longer bonds may be left out."], "values": {"host_band_gap_eV": 1.34, "stable_charges": [0, -1], "transition_levels": [{"charges": "0/-1", "above_valence_band_eV": 1.11, "below_conduction_band_eV": 0.24}]}, "measured": ["Measured on GaAs (F-43m): defect level above the valence band 1.29 eV (for V, single acceptor (0/-)).", "Measured on GaAs (F-43m): defect level above the valence band 1.38 eV (for V, acceptor (-/0), substitutional on cation site).", "Measured on GaAs (F-43m): defect level above the valence band 1.27 eV (for V, acceptor).", "Measured on GaAs (F-43m): defect level below the conduction band 0.14 eV (for V, acceptor, substitutional, DLTS).", "Measured on GaAs (F-43m): defect level below the conduction band 0.14 eV (for V, V-related electron trap, V on Ga site, acceptor, DLTS)."], "structure": {"cell": {"a": 3.994, "c": 6.587}, "sites": [["Ga", "2b", "1/3", "2/3", 0], ["As", "2b", "1/3", "2/3", 0.3739]], "relaxed_in": "r²SCAN", "starting_structure": "a calculated one from the Open Quantum Materials Database"}, "ground_state": {"method": "r²SCAN", "program": "our DFT code", "energy_above_hull_meV_per_atom": 11, "magnetic_order": "none"}, "notes_on_the_results": {"notes": ["As the Fermi level rises through the gap, the defect's charge goes from 0 to −1. (0/−1) lies 1.11 eV above the valence-band top and 0.24 eV below the conduction-band bottom. No positive state was found to be stable in the gap.", "Counting from the valence-band top, the study from r²SCAN's energies, in the same gap, has (0/−1) at 1.14 eV.", "At a charge of 0, with two unpaired electrons and 89% of the atoms' spin on one V, it has 4 As at 2.47 Å, where Ga had 4 As at 2.45 Å. At a charge of −1, with three unpaired electrons and 89% of the atoms' spin on one V, it has 4 As at 2.49 Å, where Ga had 4 As at 2.45 Å.", "In HSE06 some of the charge is in a band at a charge of −4, so that state is left out.", "The remaining notes are on the crystal's structure and ground state.", "The crystal lies 11 meV per atom above another structure of this formula, a measured one (COD 9008845) in space group F-43m.", "At its size, the gap in r²SCAN is typically 20 to 40% too narrow, by our tests, and can be under half the real one."]}, "run_times": {"this_property": ["Our DFT code, r²SCAN single point (4 atoms, 144 k-points): 5 s on 4 vCPUs (AMD EPYC).", "Our DFT code, HSE06 single point with band energies (4 atoms, 196 k-points, bands at 1 k-point): 20 s on 16 vCPUs (AMD EPYC).", "Our DFT code, r²SCAN single point with band energies (4 atoms, 320 k-points, bands at 4 k-points): 7 s on 4 vCPUs (AMD EPYC).", "Our DFT code, r²SCAN DFPT Γ-point phonons, permittivity and Born charges with their ground state (4 atoms, 320 k-points, 1,152-point k-mesh for the density and further k-points of its own for the field's response): 88 s on 4 vCPUs (AMD EPYC).", "pydefect, finite-size charge corrections, 43 runs: 2 to 4 s each on 4 vCPUs, summing to 1.7 min.", "Its runs, timed or not, include those on the perfect crystal, and the semilocal search for the defect's structures."]}}